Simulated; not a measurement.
{"film": "amorphous In–W oxide (In:W = 5:1)", "defect": "a proton", "series": "Protons in whole cells of amorphous oxides, from film to film", "method": "Plane-wave PAW DFT in our DFT code, at the one k-point (¼, ¼, ¼) and at the film's own fixed lattice. r²SCAN found the structures, with the middle of a smooth cutoff at 330 eV in the searches and then at 540 eV. HSE06, DD-PBE0 and HISS are single points at those structures, at 510 eV. DD-PBE0 has 1/ε∞ = 0.258 of exact exchange, by the film's calculated ε∞, and HISS is a double range-separated hybrid. An even number of electrons was relaxed without spin, and then tested for a lower magnetic state in r²SCAN, but in the hybrids' single points only where W has about a fifth or more of r²SCAN's highest filled level. \"HSE06, relaxed\" has each structure converged again in HSE06. The search alone was at the k-point (½, ½, ½). A site is named by the metals about its O in the perfect film. The proton was relaxed from three starts on every O, and from more on the lower ones, with no anneal of the film. The hydride was relaxed in holes throughout the cell, and again about the lowest. No search was made for single electrons on one or two W ions, which r²SCAN may not hold. A minimum or a hop wasn't kept if its atoms that move over 0.5 Å are 20 or more, and form a chain across the cell, and so join their own images. A glass can relax for good when it's disturbed. So at low or limiting minima the defect was undone and the film relaxed, and any gain of over 0.05 eV was added back there, and at each minimum that is nearer to that film than to the first. That test can miss a gain, so a low site may still owe some of its depth to one. It can also find a gain that a form hadn't taken, which puts that form too high. At −1, H was also searched throughout the cell as a hydroxyl beside two electrons that metals trap, mostly by drawing two metals together as the O between them made way, or by making room for a lone pair on any Sn, Sb or Ge. That search was at (¼, ¼, ¼), and passed over any form whose undoing left the glass itself lower. Each such form has its own correction for images. It had no hops, so how fast it arises is unknown. The table's energies are r²SCAN single points at 540 eV on the search's structures. An O's lowest minimum may also be one that the search for hops came upon, and the low sites were searched hardest. The cell's lowest were relaxed again at 540 eV. A formation energy has the Fermi level at the same method's conduction edge, with the atoms at rest, counts O from ½O₂ and H from ½H₂, and has Kumagai and Oba's correction for a charge's images, as the mean over the cell's converged structures at that charge. The level is the Fermi level at which the lowest forms that were found at the two charges tie, wherever they lie in the cell. It's counted from that edge, so one in the gap is negative. Lengths, charges and harmonic wavenumbers are r²SCAN's. A metal counts as bonded to O and to H within 2.65 and 2.45 Å for In and 2.55 and 2.25 Å for W. A bond to O is broken or made if it passes that by 0.15 Å on both sides.", "film's_making": "The film is modelled by 6 cubic and periodic cells of 165 atoms, with no surface and no hydrogen of their own. They're fully oxidised (In at +3, W at +6), so no cation dopes them, and they have no carriers. A learned potential cooled each from a melt, at 30 K/ps from 1,900 to 700 K, at no pressure. Its cations began mixed at random, and cells so small can't show whether they would separate. r²SCAN relaxed the cells to zero pressure, though a cube keeps a shear stress, mostly of 1 to 2 GPa, and aged them: it put a vacancy (neutral, and +2) or a proton at each O, or a hydride beside each metal atom, relaxed, undid that and relaxed again, and kept forms that were over 0.04 eV lower with no O–O or metal–metal bond. A wider search can still find lower ones. A sputtered or ALD film isn't made so, and its structure may differ.", "known_errors": "The following tests are of the same methods in amorphous In–Ga–Zn oxides, and not in this film. In six cells of different compositions, r²SCAN's search for the proton went on with more starts at every O and about 70% more hops, which lowered the lowest site in one, by 0.06 eV. An anneal by a learned potential, of 32 ps at up to 900 K, then led to a deeper site in two, by 0.12 and 0.18 eV (9 and 15% of the long-range barrier), or in all six, by up to 0.5, if changes that span the cell count. None of those cells was of lowered density. Some of a site's depth in a hybrid may be a gain of the film's that r²SCAN lacks. The remaining tests were of defects at single sites in such films. Forms in five compositions were relaxed again in cells eight times as large, in r²SCAN at the lower cutoff and with no new search. Some bare vacancies then gave their electrons to the band, and fell by 0.4 to 1.5 eV (30% of r²SCAN's gap or more), so the small cell can hold forms that a film wouldn't. They were all three neutral ones whose filled level lay within 0.3 eV of the conduction edge, three of 13 from there to 0.7, and seven of nine at +1 within 0.6, but none of 13 deeper forms. With electrons kept at the defect, 39 levels moved by 0.05 eV (root mean square; 4% of that gap), and 81 formation energies by 0.06, but 20 others, in which more than five atoms move over 0.5 Å, by 0.18 (15%). At the same structures, 16 r²SCAN levels differed in VASP by 0.04 eV, and 40 formation energies by 0.07 (root mean squares; 3 and 5% of the gap). From each method's conduction edge, 29 levels lay on average 0.57 eV higher in r²SCAN than in the RPA with G₀W₀'s edge, and 0.40 higher in HSE06 (19 and 14% of G₀W₀'s gap). DD-PBE0's and HISS's differed from the RPA's by 2 and 5% of it (root mean squares), though their gaps are 17% wider. Those tests were made before the hydroxyl was searched at −1. With about twice the starts its energy stayed within 0.05 eV at 17 of 24 sites, fell at six, by up to 0.3 eV (about 25% of r²SCAN's gap), and rose at one, by 0.4. A site then also starts from the whole cell's other minima, which lowered about one in eight, by a median of 0.3 eV and up to 1.2. Others may be missed by as much. In cells eight times as large, 20 forms with two electrons trapped beside one H were relaxed again too. Five of the nine whose filled level lay over r²SCAN's conduction edge or within 0.3 eV of it gave them to the band, but none of 11 deeper ones. With their electrons kept, their levels moved by 0.05 eV (root mean square; 3% of r²SCAN's gap). With the hydroxyl, 13 r²SCAN levels differed in VASP by 0.02 eV (2% of the gap), and 11 lay on average 0.57 eV over the RPA's, HSE06's 0.36 over, DD-PBE0's 0.04 under and HISS's 0.06 over (19, 12, 1 and 2% of G₀W₀'s gap). The correction for images puts its whole charge at the H, which by a model of two point charges lowers its level by about 0.02 eV.", "lab_check": "Nothing that this method gives for defects in this film has been checked against measurements. Against six measured amorphous oxides with Sn or Mg, HSE06's gaps were on average 31% too narrow, and HISS's and DD-PBE0's 12 and 15% off (root mean squares). What follows is of the same method in oxides of In, Ga and Zn alone. We found no measured thermodynamic level or formation energy of this defect in an amorphous film, so those and their trends with composition are unchecked. r²SCAN and HSE06 make H a shallow donor in crystalline ZnO, In₂O₃ and β-Ga₂O₃, as H or muonium is observed to be, while DD-PBE0 and HISS put its (+1/−1) level 0.3 eV under β-Ga₂O₃'s conduction edge. In dense amorphous InGaZnO₄ each method makes the lowest H⁺ stabler than the lowest H⁻ up to the conduction edge, in all eight cells, and in HSE06 no neutral atom was stable at any of 58 sites, as measured carriers and muons imply. A hydroxyl beside two trapped electrons, which was searched after that check, is stabler than the cell's lowest H⁺ at the edge in one of them in DD-PBE0 and HISS, and in none in r²SCAN or HSE06. With no bar set, H⁻'s filled level there (at the 50 or so sites where it stood out from the valence band) was on average 27% shallower in HSE06 than a measured state that grows with H but may be OH's, and 3 to 6% deeper in HISS and DD-PBE0. Five of hydrogen's harmonic wavenumbers in crystalline ZnO and In₂O₃ were 5.3% from measured ones in r²SCAN (root mean square, with the stretches' anharmonicity taken out), which just misses our bar of 5%. HSE06's gap of amorphous InGaZnO₄ is 21% under measured ones, and DD-PBE0's and HISS's are 8 to 9% over.", "cell": {"name": "cell 3", "atoms": "In50 W10 O105", "side_Å": 13.13, "film's_density_g/cm³": 6.73, "defects_per_cm³": "4e+20"}, "table_in_r²SCAN": {"columns": "the O and its metals; and at its lowest minimum, H's distances to that O and to the next in Å, the furthest move of an atom of the film in Å, and the energy. Energies are in eV, over the table's lowest.", "rows": ["60 In3W 0.971 1.97 0.4 1.43", "61 InW 0.981 1.96 0.5 1.31", "62 In2W 1.015 1.59 0.4 1.34", "63 InW 1.024 1.62 0.5 0.69", "64 In3 0.993 1.73 0.5 0.72", "65 In3W 0.973 2.06 1.0 0.50", "66 In4 1.004 1.66 1.4 0.74", "67 In2W 0.982 1.76 1.6 0.60", "68 In2W 0.969 2.49 0.9 0.82", "69 In2W 0.969 1.92 0.8 0.27", "70 In2W 0.987 1.76 0.3 1.22", "71 In3 0.997 1.63 0.4 0.90", "72 In2W 1.013 1.53 0.8 0.54", "73 In3 0.974 1.96 0.7 0.46", "74 In2W 0.976 1.92 0.3 1.14", "75 In4 0.988 1.76 0.9 0.76", "76 InW 0.974 2.24 0.4 0.58", "77 In3 0.976 2.00 0.5 0.57", "78 InW 0.990 1.88 0.5 1.67", "79 InW 0.967 2.59 0.4 0.87", "80 InW 1.010 1.60 0.3 0.46", "81 In2W 0.976 1.86 0.6 0.73", "82 In3 0.978 2.32 0.4 0.52", "83 InW 0.995 1.67 0.5 1.27", "84 In3 0.979 1.80 0.5 0.28", "85 In3 1.011 1.57 0.3 0.18", "86 In3 0.982 1.88 0.2 0.44", "87 In3W 1.006 1.57 1.1 0.95", "88 In3 0.974 2.16 0.3 0.37", "89 In2W 0.997 1.56 0.4 1.27", "90 In2W 0.973 2.29 0.5 1.31", "91 In3 0.972 2.16 0.8 0.43", "92 In4 0.996 1.61 0.7 1.02", "93 In2W 1.027 1.54 0.5 0.97", "94 In2W 1.029 1.54 0.4 0.54", "95 In4 0.972 2.27 1.9 0.47", "96 In4 0.982 1.81 0.7 1.01", "97 InW 0.984 1.75 0.4 1.12", "98 InW 1.017 1.60 0.2 0.46", "99 InW 0.989 1.82 0.3 1.04", "100 In4 1.007 1.63 0.5 1.10", "101 In4 1.026 1.48 0.6 1.02", "102 In2W 0.969 2.16 0.2 1.01", "103 In3 1.034 1.45 0.4 0.21", "104 In4 0.973 2.61 1.0 0.47", "105 In2W 0.975 2.08 0.5 1.10", "107 In2W 0.975 2.02 0.4 0.94", "108 InW 0.982 1.91 0.2 0.90", "109 In4 0.985 1.77 0.5 0.85", "110 In3 0.975 1.80 0.4 0.79", "111 In2W 0.966 2.84 0.5 1.02", "112 In3 0.986 1.75 1.5 0.67", "113 In2W 0.998 1.67 1.0 0.86", "114 In4 0.997 1.71 0.9 1.23", "115 In4 0.976 1.91 1.3 0.59", "116 InW 0.983 1.83 0.6 0.52", "117 In3 0.990 1.71 0.8 0.00", "118 In2W 0.987 1.82 0.7 0.41", "120 In4 0.981 1.83 0.4 1.36", "121 In3 0.970 2.27 0.3 0.25", "122 In4 0.987 1.81 1.0 0.79", "123 InW 0.988 1.87 0.4 0.98", "124 In3 0.975 2.27 0.5 0.69", "125 In4 1.009 1.63 1.1 0.95", "126 In3 0.980 1.95 0.1 0.22", "127 InW 0.981 2.00 0.2 1.45", "128 In4 1.007 1.58 0.6 0.79", "129 In3W 0.990 1.58 0.7 1.07", "130 In2W 0.981 1.86 0.6 0.67", "131 In4 0.982 1.98 0.3 1.39", "132 In2W 0.999 1.80 0.7 0.93", "133 In4 0.977 1.96 0.6 0.54", "134 In3W 0.984 1.83 0.9 0.78", "135 In3W 0.974 2.16 0.4 1.11", "136 In3 1.013 1.56 0.8 0.70", "138 In3 0.977 2.21 0.6 0.27", "139 In3 0.978 1.97 0.5 0.15", "140 InW 0.983 2.02 0.3 1.32", "141 In3W 0.973 1.97 1.9 0.15", "142 In3 0.995 1.70 0.8 0.22", "143 In2W 0.981 1.88 1.3 0.98", "144 In3 0.980 2.09 1.2 0.30", "145 In2W 0.972 2.48 1.1 0.30", "146 InW 0.979 2.07 0.3 0.77", "147 In4 1.006 1.61 0.9 0.72", "148 In4 0.975 2.35 1.2 0.44", "149 In2W 0.971 2.31 0.3 1.23", "151 InW 0.974 2.19 0.3 1.36", "152 In4 0.972 2.04 1.6 0.50", "153 In3 0.974 2.14 0.8 0.47", "154 In3W 0.978 2.01 0.7 0.39", "155 In4 1.020 1.61 0.9 0.91", "156 In3W 0.983 1.90 0.7 1.07", "157 In3 0.970 2.64 0.7 0.24", "158 In3 0.989 1.72 0.8 0.14", "159 In4 0.987 1.90 1.1 0.81", "160 In3 1.003 1.57 0.5 0.65", "161 In4 0.986 1.73 0.9 0.99", "162 In2W 1.032 1.42 1.0 0.78", "163 In3W 0.999 1.60 1.0 1.43", "164 In3 0.998 1.64 0.5 0.30"], "mean_eV": 0.77, "standard_deviation_eV": 0.37, "mean_by_metals_eV": {"In3": "0.41 at 27 sites", "In4": "0.85 at 23 sites", "In2W": "0.87 at 24 sites", "In3W": "0.89 at 10 sites", "InW": "0.99 at 17 sites"}}, "O_on_which_no_minimum_was_kept": {"In2W": 3, "InW": 1}, "cell's_gap_eV": {"r²SCAN": 1.88, "HSE06": 2.87, "DD-PBE0": 3.65, "HISS": 3.78, "HSE06, relaxed": 2.92}, "lowest_at_charge_+1": [{"site": "O 117 (In3)", "its_metals_in_the_perfect_film_(and_how_many_O_each_has)": "In at 2.03 Å (5 O), In at 2.06 Å (5 O), In at 2.28 Å (5 O)", "hydrogen_is": "a hydroxyl", "hydrogen": [{"nearest_O_Å": 0.989, "next_O_Å": 1.7, "between_those_O_Å": 2.67, "nearest_O's_metals": "In at 2.08 Å (5 O), In at 2.12 Å (5 O)", "Bader_charge_e": 0.64}], "H's_wavenumbers_cm⁻¹": [3207, 1166, 742], "film's_change": {"furthest_move": "O by 0.85 Å", "move_over_0.5_Å": "2 O and 2 In", "bonds_broken": "3 In–O", "bonds_made": "3 In–O"}, "atoms_within_3.5_Å_xyz": "H 0.00 0.00 0.00; O 0.96 0.23 0.10; O -1.54 -0.33 -0.64; In 1.35 1.90 1.26; In -0.55 -0.26 -2.60; O -1.68 2.16 -0.08; In 2.43 -0.89 -0.96; O -1.47 0.38 2.31; O 1.01 -1.68 -2.34; W -2.97 0.88 0.09; O 0.63 -1.40 2.76; O 0.20 1.71 -2.65; In -2.56 -2.26 -0.54", "formation_energy_eV": {"r²SCAN": -0.95, "HSE06": -0.74, "DD-PBE0": -0.39, "HISS": -0.42, "HSE06, relaxed": -0.7}}, {"site": "O 117 (In3)", "its_metals_in_the_perfect_film_(and_how_many_O_each_has)": "In at 2.03 Å (5 O), In at 2.06 Å (5 O), In at 2.28 Å (5 O)", "hydrogen_is": "a hydroxyl", "hydrogen": [{"nearest_O_Å": 0.989, "next_O_Å": 1.7, "between_those_O_Å": 2.66, "nearest_O's_metals": "In at 2.08 Å (5 O), In at 2.13 Å (5 O)", "Bader_charge_e": 0.63}], "H's_wavenumbers_cm⁻¹": [3205, 1164, 757], "film's_change": {"furthest_move": "In by 0.56 Å", "move_over_0.5_Å": "2 In", "bonds_broken": "2 In–O", "bonds_made": "3 In–O"}, "atoms_within_3.5_Å_xyz": "H 0.00 0.00 0.00; O 0.96 0.22 0.09; O -1.54 -0.32 -0.65; In -0.51 -0.23 -2.58; In 1.34 1.90 1.26; O -1.47 0.43 2.21; In 2.45 -0.90 -0.96; O -1.71 2.18 -0.13; O 1.04 -1.69 -2.34; W -2.98 0.89 0.08; O 0.23 1.73 -2.68; O 0.56 -1.46 2.85; In -2.51 -2.25 -0.49", "formation_energy_eV": {"r²SCAN": -0.9, "HSE06": -0.72, "DD-PBE0": -0.37, "HISS": -0.41, "HSE06, relaxed": -0.66}}], "lowest_H⁻_at_charge_−1,_from_187_starts": [{"hydrogen_is": "H on metal", "hydrogen": [{"nearest_O_Å": 2.678, "its_metals": "In at 1.78 Å (4 O), In at 2.16 Å (5 O)", "Bader_charge_e": -0.42}], "H's_wavenumbers_cm⁻¹": [1581, 703, 556], "film's_change": {"furthest_move": "O by 2.17 Å", "move_over_0.5_Å": "8 O and 4 In", "bonds_broken": "8 In–O", "bonds_made": "8 In–O and 1 W–O"}, "atoms_within_3.5_Å_xyz": "H 0.00 0.00 0.00; In -0.70 0.47 -1.57; In -0.52 0.20 2.08; O 1.62 0.12 2.13; O 1.39 1.23 -2.12; O -1.03 2.16 1.52; O -2.76 0.57 -0.72; O 0.68 -2.90 0.17; O -0.59 -1.39 -2.64; O -2.41 -0.76 1.78; In 1.74 -2.02 1.72; In 2.94 -0.13 -1.27; O -0.09 -1.74 2.87", "formation_energy_eV": {"r²SCAN": 0.51, "HSE06": 0.4, "DD-PBE0": 0.03, "HISS": 0.03, "HSE06, relaxed": 0.37}}, {"hydrogen_is": "H on metal", "hydrogen": [{"nearest_O_Å": 2.558, "its_metals": "In at 1.88 Å (4 O), In at 1.98 Å (4 O)", "Bader_charge_e": -0.46}], "H's_wavenumbers_cm⁻¹": [1398, 996, 615], "film's_change": {"furthest_move": "O by 0.91 Å", "move_over_0.5_Å": "4 O", "bonds_broken": "3 In–O", "bonds_made": "5 In–O"}, "atoms_within_3.5_Å_xyz": "H 0.00 0.00 0.00; In 0.93 1.05 1.25; In -0.52 0.52 -1.84; O -0.99 -1.51 -1.81; O -0.38 2.47 -0.81; O 2.12 -1.38 0.77; O -0.39 -1.95 1.76; In -1.54 -2.26 0.07; O -0.92 1.30 2.33; O 1.53 0.71 -2.38; O 2.50 1.63 0.00; In 2.94 -0.22 -0.96; O 1.42 -0.10 2.99; O -3.04 -1.06 0.84; W 1.38 -2.37 2.08", "formation_energy_eV": {"r²SCAN": 0.51, "HSE06": 0.41, "DD-PBE0": 0.04, "HISS": 0.1, "HSE06, relaxed": 0.38}}], "level_(+1/−1)_with_H⁻_alone_at_−1,_from_the_conduction_edge_eV": {"r²SCAN": 0.73, "HSE06": 0.57, "DD-PBE0": 0.21, "HISS": 0.22, "HSE06, relaxed": 0.53}, "methods_agree_on_its_sign": true, "lowest_hydroxyls_beside_two_trapped_electrons_at_charge_−1,_from_302_starts": [{"hydrogen_is": "a hydroxyl", "hydrogen": [{"nearest_O_Å": 0.986, "next_O_Å": 1.65, "between_those_O_Å": 2.63, "nearest_O's_metals": "In at 2.10 Å (5 O), In at 2.23 Å (6 O)", "Bader_charge_e": 0.61}], "trapped_electrons": {"of_the_highest_filled_level": "In with 3 O has 28% (and gains 0.85 e), In with 4 O has 9% (and gains 0.23 e)", "closest_of_those_metals": "In–In at 2.92 Å, against 4.11 in the perfect film"}, "H's_wavenumbers_cm⁻¹": [3265, 1190, 780], "film's_change": {"furthest_move": "In by 1.47 Å", "move_over_0.5_Å": "4 In and 8 O", "bonds_broken": "8 In–O", "bonds_made": "7 In–O and 1 W–O"}, "atoms_within_3.5_Å_xyz": "H 0.00 0.00 0.00; O -0.18 0.43 -0.87; O 0.15 -0.67 1.50; In 1.66 0.45 -1.87; In -2.22 -0.20 -1.52; In -1.63 0.35 2.20; O -1.64 -2.17 -0.83; W 1.80 -0.21 2.44; In -0.88 -2.70 1.14; O -3.02 0.38 0.50; O 2.07 2.36 -0.97; O 2.71 1.10 1.68; O 0.41 1.17 3.24; O 2.45 -1.75 1.75", "formation_energy_eV": {"r²SCAN": -0.44, "HSE06": -0.61, "DD-PBE0": -0.95, "HISS": -0.84, "HSE06, relaxed": -0.62}, "notes": ["It came from the search at a single site, whose runs are in that one's record."]}, {"hydrogen_is": "a hydroxyl", "hydrogen": [{"nearest_O_Å": 0.976, "next_O_Å": 1.91, "between_those_O_Å": 2.85, "nearest_O's_metals": "In at 2.13 Å (5 O), In at 2.19 Å (6 O)", "Bader_charge_e": 0.6}], "trapped_electrons": {"of_the_highest_filled_level": "In with 4 O has 21% (and gains 0.63 e), In with 4 O has 18% (and gains 0.55 e)", "closest_of_those_metals": "In–In at 2.72 Å, against 3.32 in the perfect film"}, "H's_wavenumbers_cm⁻¹": [3522, 1144, 577], "film's_change": {"furthest_move": "O by 3.53 Å", "move_over_0.5_Å": "4 O and 2 In", "bonds_broken": "3 In–O and 1 W–O", "bonds_made": "7 In–O"}, "atoms_within_3.5_Å_xyz": "H 0.00 0.00 0.00; O -0.90 0.10 0.37; O 1.50 -0.67 -0.97; In -0.92 -1.27 2.07; In -1.98 1.63 -0.66; O 0.45 -2.63 0.92; In 0.70 0.15 -2.82; O -0.82 1.49 -2.43; O 0.98 -0.55 2.82; In 0.65 -2.84 -1.17; O -0.36 -1.80 -2.73; In 2.36 -1.82 1.80", "formation_energy_eV": {"r²SCAN": -0.35, "HSE06": -0.42, "DD-PBE0": -0.77, "HISS": -0.56, "HSE06, relaxed": -0.43}, "notes": ["The film doesn't go back once this form is undone, but in r²SCAN stays 2.02 eV over where it began, which could hide a gain of its own."]}, {"hydrogen_is": "a hydroxyl", "hydrogen": [{"nearest_O_Å": 0.972, "next_O_Å": 1.78, "between_those_O_Å": 2.71, "nearest_O's_metals": "In at 2.10 Å (5 O), In at 2.21 Å (5 O)", "Bader_charge_e": 0.61}], "trapped_electrons": {"of_the_highest_filled_level": "In with 4 O has 32% (and gains 0.82 e), In with 5 O has 12% (and gains 0.26 e)", "closest_of_those_metals": "In–In at 3.08 Å, against 3.59 in the perfect film"}, "H's_wavenumbers_cm⁻¹": [3578, 1056, 526], "film's_change": {"furthest_move": "O by 2.51 Å", "move_over_0.5_Å": "2 O and 4 In", "bonds_broken": "4 In–O", "bonds_made": "3 In–O"}, "atoms_within_3.5_Å_xyz": "H 0.00 0.00 0.00; O -0.15 0.00 -0.96; O -0.14 0.46 1.71; In -2.23 -0.05 -1.28; In 1.35 1.20 -2.06; O -0.35 -2.36 1.77; O 2.72 1.24 -0.42; W -1.66 1.20 2.27; In 2.06 0.89 2.08; O -2.83 -0.19 1.69; O -2.10 2.37 1.04; O 1.71 -1.09 2.74; O -2.72 -1.98 -0.72", "formation_energy_eV": {"r²SCAN": 0.0, "HSE06": -0.18, "DD-PBE0": -0.51, "HISS": -0.3, "HSE06, relaxed": -0.21}, "notes": ["The film doesn't go back once this form is undone, but in r²SCAN stays 0.79 eV over where it began, which could hide a gain of its own."]}], "that_level_with_the_lower_of_H⁻_and_a_hydroxyl_beside_two_trapped_electrons_eV": {"r²SCAN": 0.25, "HSE06": 0.07, "DD-PBE0": -0.28, "HISS": -0.21, "HSE06, relaxed": 0.04}, "methods_agree_on_that_one's_sign": false, "notes": ["The defect was undone at 42 minima of charge +1, and the film gained under 0.05 eV at each."], "run_times": ["rough r²SCAN relaxations of a search, in our DFT code, 166 runs (165 to 166 atoms): 64 to 3,419 s each on 4 vCPUs (AMD EPYC, AMD EPYC 9755, Intel Xeon).", "r²SCAN single points at the search's sites, with the search for lower states, in our DFT code, 5 runs (166 atoms): 2,669 to 21,295 s each on 8 vCPUs (AMD EPYC, Intel Xeon).", "r²SCAN relaxation and single point, in our DFT code, 15 runs (165 to 166 atoms): 229 to 836 s each on 8 vCPUs (AMD EPYC, AMD EPYC 9755, Intel Xeon).", "single points in HSE06, DD-PBE0, HISS, with the search for lower states, in our DFT code, 22 runs (165 to 166 atoms): 43 to 73 s each on one H100.", "HSE06 relaxation and single point, in our DFT code, 13 runs (165 to 166 atoms): 25 to 46 s each on one H100.", "single points in r²SCAN, HSE06, DD-PBE0, HISS, with the search for lower states, in our DFT code (165 atoms): 134 s on one H100.", "single points in HSE06, with the search for lower states, in our DFT code (165 atoms): 40 s on one H100.", "the whole cell's rough r²SCAN force constants, by finite differences, in our DFT code, 9 runs (166 atoms): 132 to 250 s each on one H100.", "the whole cell's rough r²SCAN force constants, by finite differences, in our DFT code, 7 runs (166 atoms): 2,464 to 4,467 s each on 16 vCPUs (AMD EPYC, AMD EPYC 9755, Intel Xeon).", "r²SCAN saddle search and single point, in our DFT code, 9 runs (166 atoms): 388 to 771 s each on 8 vCPUs (AMD EPYC, AMD EPYC 9755, Intel Xeon).", "HSE06 saddle search and single point, in our DFT code, 9 runs (166 atoms): 33 to 58 s each on one H100.", "the molecule H₂ in each method, in our DFT code (2 atoms): 44 s on one H200.", "r²SCAN force constants by finite differences, in our DFT code, 11 runs (166 atoms): 296 to 557 s each on 8 vCPUs (AMD EPYC, AMD EPYC 9755)."]}